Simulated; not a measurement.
{"formula": "Mg2ZrRh4Ge", "space_group": "P4/mmm", "property": "relaxed structure and formation energy", "method": {"name": "r²SCAN", "program": "dft", "known_error": "On alloys and other crystals with few anions or none in our tests, it missed measured formation enthalpies by 0.05 eV per atom and volumes by 1.5% on average. Its competing phases and elements may have used any of our builds. Put on one zero, their energies agreed within 0.13 meV per atom in nine of ten, but about one magnetic run in fifty ended in another state."}, "notes": ["A learned potential took the relaxation's first steps, and DFT finished it. No distortion of lower symmetry was looked for, except any that an order of spins or orbitals brings, so the crystal may be unstable against one.", "The hull is built from a list of measured and predicted phases of these elements, in the same method. Most of those were relaxed by a learned potential and then loosely by DFT, which in a few left the potential's cell as it was.", "In our tests the cohesive energies of 22 transition metals missed by 0.4 eV per atom on average, and a compound carries its elements' errors in proportion.", "The states at the Fermi level are averaged over about 0.1 eV.", "A label such as Mg1 counts that element's sites, in the structure's order.", "The formation energy is relative to hcp Mg, ω-Zr (lower in r²SCAN than its usual form), fcc Rh and diamond Ge.", "Our list of phases has no other structure of this formula, so none was compared."], "structure": {"cell": {"a": 4.329, "c": 6.39}, "sites": [["Mg", "1a", 0, 0, 0], ["Mg", "1d", 0.5, 0.5, 0.5], ["Zr", "1b", 0, 0, 0.5], ["Rh", "4i", 0, 0.5, 0.2357], ["Ge", "1c", 0.5, 0.5, 0]], "relaxed_in": "r²SCAN", "before_relaxation": {"source": "a calculated one from the Open Quantum Materials Database", "space_group": "P4/mmm", "cell": {"a": 4.355, "c": 6.489}, "sites": [["Mg", "1a", 0, 0, 0], ["Mg", "1d", 0.5, 0.5, 0.5], ["Zr", "1b", 0, 0, 0.5], ["Rh", "4i", 0, 0.5, 0.2361], ["Ge", "1c", 0.5, 0.5, 0]]}}, "values": {"formation_energy_eV_per_atom": -0.755, "energy_above_hull_meV_per_atom": 12, "cohesive_energy_eV_per_atom": 5.1, "band_gap_eV": 0.0, "states_at_fermi_level_per_eV_per_atom": 0.24, "unenhanced_sommerfeld_coefficient_mJ_per_K2_per_mol_of_atoms": 0.57, "density_g_per_cm3": 8.65, "volume_Å3_per_atom": 14.97, "magnetic_order": "none", "dimensions_of_bonding": 3, "is_polar": false, "nearest_neighbours_Å": {"Mg–Rh": 2.64, "Rh–Ge": 2.64, "Zr–Rh": 2.75}, "neighbours": {"Mg1": "8 Rh at 2.64 Å and 4 Ge at 3.06 Å", "Mg2": "8 Rh at 2.75 Å and 4 Zr at 3.06 Å", "Zr": "8 Rh at 2.75 Å and 4 Mg at 3.06 Å", "Rh": "4 Mg (2 at 2.64 and 2 at 2.75 Å), 2 Ge at 2.64 Å, 2 Zr at 2.75 Å and 5 Rh (1 at 3.01 and 4 at 3.06 Å)", "Ge": "8 Rh at 2.64 Å and 4 Mg at 3.06 Å [2 more Mg at 3.20 Å]"}, "lowest_mixture_of_other_formulas": [{"formula": "Mg2Rh3Ge", "space_group": "P-3m1", "share_of_atoms": 0.525, "formation_energy_eV_per_atom": -0.659, "structure_is_from": "OQMD"}, {"formula": "MgZrRh2", "space_group": "Fm-3m", "share_of_atoms": 0.3, "formation_energy_eV_per_atom": -0.85, "structure_is_from": "the Materials Project"}, {"formula": "Zr2Rh5Ge", "space_group": "Pbam", "share_of_atoms": 0.1, "formation_energy_eV_per_atom": -0.906, "structure_is_from": "Alexandria"}, {"formula": "ZrRhGe", "space_group": "Pnma", "share_of_atoms": 0.075, "formation_energy_eV_per_atom": -1.005, "structure_is_from": "the Materials Project"}], "energy_above_that_mixture_meV_per_atom": 12}, "notes_on_the_results": {"notes": ["No lower state came from starting with parallel spins.", "Its electrons could fill whole bands, but these overlap the next by at least 0.94 eV."]}, "run_times": {"relaxation_and_ground_state": ["The learned potential PET-MAD, first guess at the structure, which DFT may not use (8 atoms): 20 s on 4 vCPUs (AMD EPYC).", "r²SCAN single point, 5 runs (8 atoms): from 5 s (256 k-points, light settings) to 14 s (720 k-points) on 4 vCPUs (AMD EPYC), summing to 50 s.", "r²SCAN relaxation (8 atoms, 288 k-points, 4 steps): 12 s on 4 vCPUs (AMD EPYC).", "r²SCAN single point with band energies (8 atoms, 384 k-points, bands at 186 k-points): 20 s on 4 vCPUs (AMD EPYC).", "Together these used 6.8 vCPU-minutes."]}}